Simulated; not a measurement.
{"formula": "Bi2Te3", "space_group": "Pnma", "property": "refractive index and optical absorption", "method": {"name": "r²SCAN+rVV10 by independent particles, moved to HSE06's gap, without excitons, local fields, phonons or spin–orbit coupling", "program": "dft", "known_error": "In our test on PbTe, whose gap spin–orbit coupling nearly closes, this method falsely made it a solar cell of 28% efficiency."}, "notes": ["Local fields would lower the index and the absorption most for light polarised perpendicular to its layers. In our tests on four layered semiconductors, that index less the one within the layers was 0.2 to 0.6 too high, so a large birefringence may be half the real one, and a small one many times too small or of the wrong sign. If p, d or f levels of Bi and Te form a band edge, spin–orbit coupling mixes them, which can shrink the spread between polarisations.", "The onsets share the error of HSE06's gap. In our tests on 56 compounds of Tl, Pb or Bi, HSE06 without spin–orbit coupling missed the measured gap by 0.5 eV on average, and was usually too wide.", "Coordinates of k are in the reciprocal axes of the conventional cell.", "The remaining notes are on the crystal's structure and ground state.", "The ground state's band edges weren't searched for again with spin–orbit coupling, so its gap with that may be too wide. The ground state's two gaps alone don't show whether spin–orbit coupling has inverted the bands.", "Without spin–orbit coupling, the gap in r²SCAN+rVV10 of a compound of Pb, Bi or Po can be far wider than the real one, as it is in PbTe and Bi₂Te₃.", "With spin–orbit coupling a gap in r²SCAN+rVV10 is usually too narrow, unless the bands are inverted, so it needn't be nearer the real one than the gap without."], "caution": "Some of these results are doubtful; see the notes after them.", "structure": {"cell": {"a": 13.095, "b": 4.35, "c": 12.324}, "sites": [["Bi", "4c", 0.0192, 0.25, 0.1681], ["Bi", "4c", 0.3538, 0.25, 0.9572], ["Te", "4c", 0.0574, 0.25, 0.6391], ["Te", "4c", 0.2156, 0.25, 0.3006], ["Te", "4c", 0.3706, 0.25, 0.5469]], "relaxed_in": "r²SCAN+rVV10", "starting_structure": "a guess, made by putting other elements into another crystal's structure, and relaxing or resizing it with learned potentials"}, "values": {"refractive_index_at_long_wavelengths": 4.64, "electronic_permittivity": 21.5, "refractive_index_at_589_nm": 5.8, "refractive_index_at_589_nm_by_polarisation": {"along a": 5.57, "along b": 5.8, "along c": 6.08}, "birefringence_at_long_wavelengths": 0.848, "birefringence_at_589_nm": 0.516, "abbe_number": null, "onset_of_direct_absorption_at_1_per_μm_eV": 1.08, "onset_above_band_gap_eV": 0.16, "onset_of_direct_absorption_at_10_per_μm_eV": 1.29, "direct_absorption_at_589_nm_per_μm": 60, "efficiency_of_an_ideal_solar_cell_0.5_μm_thick_by_direct_absorption_percent": 26.8}, "measured": ["Measured on Bi2Te3 (R-3m): electronic permittivity 50 (single crystal, along c, infrared optics).", "Measured on Bi2Te3 (R-3m): electronic permittivity 50 (along c).", "Measured on Bi2Te3 (phase not stated): refractive index 9.2 (mean over infrared transmission region).", "Measured on Bi2Te3 (phase not stated): refractive index 9.2 (single crystal, in the basal plane, over 8-14 um wavelength).", "Measured on Bi2Te3 (R-3m): refractive index 9.2.", "Measured on Bi2Te3 (R-3m): refractive index 9 (at 15000 nm)."], "ground_state": {"method": "r²SCAN+rVV10", "program": "dft", "energy_above_hull_meV_per_atom": 48, "magnetic_order": "none"}, "notes_on_the_results": {"notes": ["Spin–orbit coupling takes much of HSE06's gap, so this spectrum, which lacks it, may be far from the real one.", "Every transition is moved up by 0.20 eV, which makes the least direct gap 0.98 eV, as in HSE06. The band gap in HSE06 is 0.93 eV, and without phonons nothing is absorbed between the two.", "The transition across r²SCAN+rVV10's least direct gap, at a point near k = (0, 0.13, 0), is allowed: its Kane energy 2|p|²/m is 2.31 eV, as a mean over polarisations (0.00 along a, 0.00 along b and 6.9 along c).", "Some polarisation reaches 1 per μm at 1.00 eV, and at 1.30 eV all of them do, a spread of 0.30 eV. By axis, it is first reached at 1.22 eV along a, 1.30 eV along b and 1.00 eV along c.", "Up to 8 eV, the mean ε₂, smoothed by 0.1 eV, has a peak of 37 at 2.4 eV.", "Light of 589 nm lies above the direct gap, so the index there is the real part of a complex one, which we haven't tested and which can change fast with the wavelength. The mean index doesn't rise from 656 nm to 486, where it is 6.00 and 4.79, so it has no Abbe number.", "Sunlight (AM1.5G) offers 51.8 mA/cm² above the band gap of 0.93 eV, of which a film 500 nm thick on a mirror, with no reflection at its front, absorbs 45.7 by direct transitions. With only the radiative loss of a perfect absorber with that gap, a film's efficiency would be 26.8%.", "Spin–orbit coupling, which is left out, narrows the least direct gap by 0.64 eV, and may move the onsets by as much. A solar cell's efficiency could be far from this one.", "Spin–orbit coupling may invert these bands, which would make this spectrum's edge false.", "The remaining notes are on the crystal's structure and ground state.", "The crystal lies 48 meV per atom above another structure of this formula, a measured one (COD 9012064) in space group R-3m."]}, "run_times": {"this_property": ["HSE06 single point with band energies (20 atoms, 12 k-points, bands at 8 k-points): 74 s on 32 vCPUs (Intel Xeon).", "r²SCAN+rVV10 single point with independent-particle optics (20 atoms, 60 k-points, 30-point k-mesh for the optics, 276 bands, k·p interpolation between the k-points): 1.9 min on 16 vCPUs (Intel Xeon).", "r²SCAN+rVV10 single point with independent-particle optics (20 atoms, 60 k-points, 1 k-point for the optics, 34 empty bands): 23 s on 16 vCPUs (AMD EPYC).", "Together these used 76 vCPU-minutes."]}}